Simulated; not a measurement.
{"formula": "HgSnCl4", "space_group": "C2/c", "property": "effective masses", "method": {"name": "r²SCAN+rVV10 without spin–orbit coupling or phonons, as the bare bands' conductivity masses, averaged over each edge's carriers at 300 K", "program": "The DFT code and BoltzTraP2 26.3.1", "known_error": "We have no test on bands as narrow as its holes', whose masses depend strongly on the functional, and whose real carriers often hop as small polarons, while in our tests the electrons' masses of 12 semiconductors were 8% off HSE06's."}, "notes": ["A carrier's mass is the harmonic mean over directions.", "The distance to the next band is the least at one k-point, among the states within 0.1 eV of the edge.", "Coordinates of k are in the reciprocal axes of the conventional cell.", "The remaining notes are on the crystal's structure and ground state.", "The gap of a halide in r²SCAN+rVV10 is typically 25 to 35% too narrow, by our tests."], "values": {"electron_mass_mₑ": 0.75, "electron_masses_by_direction_mₑ": {"along a": 0.34, "along b": 1.5, "normal to the ab plane": 2.4}, "electron_mass_within_layers_mₑ": 0.6, "electron_density_of_states_mass_mₑ": 1.6, "effective_density_of_conduction_states_at_300_K_per_cm3": 5.1e+19, "conduction_bottom_at": "near k = (0.62, 1, −0.36)", "distance_to_the_next_conduction_band_eV": 0.59, "hole_mass_mₑ": 4.2, "hole_masses_by_direction_mₑ": {"at 19° from a": 2.4, "along b": 5.9, "at 19° from the normal to the ab plane": 7.3}, "hole_mass_within_layers_mₑ": 3.6, "hole_density_of_states_mass_mₑ": 6.1, "effective_density_of_valence_states_at_300_K_per_cm3": 3.7e+20, "valence_top_at": "near k = (0.39, 0.08, −0.06)", "distance_to_the_next_valence_band_eV": 0.29}, "structure": {"cell": {"a": 9.922, "b": 14.599, "c": 6.812, "beta": 136.77}, "sites": [["Hg", "4e", 0, 0.1892, 0.25], ["Sn", "4e", 0, 0.5825, 0.25], ["Cl", "8f", 0.1879, 0.205, 0.1638], ["Cl", "8f", 0.2231, 0.4569, 0.3248]], "relaxed_in": "r²SCAN+rVV10", "starting_structure": "a calculated one from the Alexandria database"}, "ground_state": {"method": "r²SCAN+rVV10", "program": "dft", "energy_above_hull_meV_per_atom": 29, "magnetic_order": "none"}, "run_times": {"this_property": ["r²SCAN+rVV10 single point with band energies, 6 runs (12 atoms, 32 k-points): from 8 s (bands at 48 k-points) to 51 s (bands at 320 k-points) on 16 vCPUs (Intel Xeon), summing to 2.6 min.", "r²SCAN+rVV10 single point with band energies (12 atoms, 32 k-points, bands at 2 k-points): 13 s on 4 vCPUs (Intel Xeon).", "BoltzTraP2, band interpolation and Boltzmann transport (12 atoms, 4 bands, 804 irreducible k-points): 18 s on 4 vCPUs (AMD EPYC).", "Together these used 44 vCPU-minutes."]}}